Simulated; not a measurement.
{"material": "P4/mmm TaRu(111) on P2₁/c Pd₇Se₂(001)", "family": "joints between two conductors", "design": {"substrate": "Pd7Se2", "film": "TaRu", "fit": 1}, "method": "One abrupt interface between two stoichiometric slabs in vacuum, at 0 K, with the film strained to the substrate. Each crystal was relaxed beforehand in r²SCAN+rVV10 in VASP. The learned potential PET-MAD ranked its faces and endings, and with D3 chose the arrangement, and but for a ferromagnet set the film's thinning and inner displacements and each slab's far face, which DFT holds as they are. r²SCAN+rVV10 in our DFT code (PAW, 480 eV, dipole correction) relaxed up to 6 Å on each side of the interface, and the same atoms of each slab alone, for up to three pairs of endings. The values are those of the pair with the highest work of separation less what its two cuts cost in the potential.", "check_against_measurements": {"summary": "The works were compared with published values for 30 pairs. The 6 pairs of solid elements, whose values rest on estimated surface energies, were 0.27 J/m² off (root mean square), but the 24 of a metal on a carbide, nitride or boride, mostly measured as liquid drops and then raised by 28% (the median by which the solid metals' calculated surface energies exceed their liquids' measured surface tensions), were 1.3 J/m² too high on average, and their differences hardly beat predicting none (1.15 against 1.26 J/m²). The work functions of 41 faces, nearly all of elements, were 0.31 eV off, and 0.11 eV too low on average. Works between other compounds, and the distance, are unchecked. About a fifth of the library was added after this comparison: most of its magnets, ordered alloys and semimetals, every crystal of over 24 atoms, and those with Pr, Nd or a noble gas.", "properties": {"work of separation": {"bar": "missed, with an error in a change of 1.18 J/m², against a bar of 0.45 and 1.44 for predicting no change", "least_change_taken_as_resolved": "1.45 J/m²"}, "contact potential": {"bar": "missed, with an error in a change of 0.41 eV, against a bar of 0.30 and 0.82 for predicting no change", "least_change_taken_as_resolved": "0.45 eV"}}}, "known_limit": "Where a line on other endings gives only their values, their warnings weren't printed. Such an ending may have a field, charge in its bands, next to no gap or rearranged atoms, as about half of those in a test of junctions did.", "warnings": ["Nothing tests whether the two crystals would react, or whether this interface could be grown. Other faces, endings or oxygen contents can give very different values."], "caution": "Some of these results are doubtful; see the notes after them.", "substrate": {"formula": "Pd7Se2", "space_group": "P2_1/c", "lattice_lengths_A": [5.568, 5.364, 9.458], "face": "(001)", "cells_in_the_ending": 1, "outer_planes_before_relaxing": "Pd, Pd at 0.7 Å, PdSe at 1.3 Å, Pd at 2.0 Å", "bare_work_function_eV": 4.97}, "film": {"formula": "TaRu", "space_group": "P4/mmm", "lattice_lengths_A": [3.042, 3.042, 3.378], "face": "(111)", "cells_in_the_ending": 1, "outer_planes_before_relaxing": "Ta, Ru at 0.9 Å, Ta at 1.8 Å, Ru at 2.7 Å", "bare_work_function_eV": 3.19}, "fit": "5 cells of TaRu(111) on 3 of Pd₇Se₂(001), with [1-21] along [1-10], in 89.6 Å² and 151 atoms; the film is strained by +3.3% and +0.7% in the plane and −1.9% along its normal", "values": {"work_of_separation_J_per_m2": 4.39, "shortest_distance_across_A": 2.53, "contact_potential_eV": -1.78}, "standard_errors": {}, "definitions": {"work_of_separation_J_per_m2": "The energy to part the interface into two relaxed slabs, with the film still strained.", "shortest_distance_across_A": "The shortest distance between an atom of the substrate and one of the film.", "contact_potential_eV": "The film's work function less the substrate's, on the bare faces that join."}, "search": ["the learned potential PET-MAD, with D3's dispersion, relaxed 64 placings of 4 pairs of endings, and has a work of separation of 4.69 J/m² for this one", "Pd₇Se₂ ends, before relaxing and in one cell of its face, in Pd, Pd at 0.7 Å, PdSe at 1.3 Å, Pd at 2.0 Å", "TaRu ends, before relaxing and in one cell of its face, in Ta, Ru at 0.9 Å, Ta at 1.8 Å, Ru at 2.7 Å"], "other_endings": ["in the same DFT with TaRu ending in Ru, Ta at 0.9 Å, Ru at 1.8 Å, Ta at 2.7 Å, which ranks 0.43 J/m² behind: contact potential −0.46 eV and work of separation 3.96 J/m²", "in the same DFT with Pd₇Se₂ ending in Pd, PdSe at 0.6 Å, Pd at 1.3 Å, Pd at 2.1 Å, which ranks 0.45 J/m² behind: contact potential −1.89 eV and work of separation 3.95 J/m²"], "bonding": "shortest distance across 2.53 Å (Ta–Pd, the film's atom first); contacts within 1.17 times their covalent radii and 0.7 Å of both atoms' shortest: Ta–Pd 34.6 per nm² at 2.53–3.17 Å, Ta–Se 3.3 per nm² at 2.59–2.67 Å, Ru–Pd 13.4 per nm² at 2.64–3.09 Å", "structure": {"cell_A": [[5.364, 5.568, 0.0], [-10.728, 5.568, 0.0], [0.0, 0.0, 40.32]], "symbols": "Pd Se Pd Pd Pd Pd Se Pd Pd Pd Se Pd Pd Pd Pd Se Pd Pd Pd Se Pd Pd Pd Pd Se Pd Pd Pd Se Pd Pd Pd Pd Se Pd Pd Pd Se Pd Pd Pd Pd Se Pd Pd Pd Se Pd Pd Pd Pd Se Pd Pd Pd Se Pd Pd Pd Pd Se Pd Pd Pd Se Pd Pd Pd Pd Se Pd Pd Pd Se Pd Pd Pd Pd Se Pd Pd Ru Ta Ru Ta Ru Ta Ru Ta Ru Ta Ru Ta Ru Ta Ru Ta Ru Ta Ru Ta Ru Ta Ru Ta Ru Ta Ru Ta Ru Ta Ru Ta Ru Ta Ru Ta Ru Ta Ru Ta Ru Ta Ru Ta Ru Ta Ru Ta Ru Ta Ru Ta Ru Ta Ru Ta Ru Ta Ru Ta Ru Ta Ru Ta Ru Ta Ru Ta Ru Ta", "substrate_atoms": 81, "positions_from_the_learned_potential_A": [[-5.32, 2.85, 7.96], [-1.02, 6.3, 7.24], [-2.64, 7.62, 8.44], [-9.9, 5.57, 8.62], [-7.17, 4.78, 9.1], [-0.55, 7.5, 10.39], [-3.84, 9.16, 9.93], [-3.23, 6.51, 10.89], [-5.43, 10.39, 11.39], [-2.4, 8.99, 11.99], [-1.46, 6.56, 12.58], [-4.83, 8.01, 12.84], [-8.89, 5.49, 13.39], [-6.21, 4.73, 14.19], [-2.15, 7.78, 14.74], [-4.14, 9.23, 15.0], [-5.01, 6.96, 15.76], [-8.04, 5.12, 16.23], [-5.39, 4.41, 17.01], [-1.35, 7.11, 17.08], [-3.29, 8.37, 17.84], [-4.68, 6.28, 19.16], [-7.28, 5.33, 19.98], [-0.78, 8.42, 19.16], [-4.86, 9.49, 19.35], [-3.17, 8.02, 20.81], [-4.83, 4.14, 21.02], [-5.32, 8.42, 7.96], [-6.39, 6.3, 7.24], [-8.0, 7.62, 8.44], [0.83, 5.57, 8.62], [3.55, 4.78, 9.1], [-5.91, 7.5, 10.39], [1.52, 3.59, 9.93], [-8.59, 6.51, 10.89], [-0.07, 4.82, 11.39], [2.97, 3.42, 11.99], [-6.82, 6.56, 12.58], [0.53, 2.44, 12.84], [1.84, 5.49, 13.39], [4.52, 4.73, 14.19], [-7.52, 7.78, 14.74], [1.22, 3.66, 15.0], [0.56, 1.25, 15.47], [2.59, 5.3, 16.13], [-5.74, 9.52, 16.85], [-6.65, 6.5, 17.66], [2.4, 2.72, 17.36], [-9.61, 6.07, 18.32], [3.3, 5.09, 18.87], [-6.77, 8.18, 20.19], [1.2, 3.83, 19.26], [1.52, 1.7, 20.72], [4.21, 6.02, 21.2], [0.04, 2.85, 7.96], [-1.02, 0.73, 7.24], [-2.64, 2.05, 8.44], [-4.54, 5.57, 8.62], [-1.81, 4.78, 9.1], [-0.55, 1.93, 10.39], [-3.84, 3.59, 9.93], [2.14, 6.51, 10.89], [-5.43, 4.82, 11.39], [-2.4, 3.42, 11.99], [-1.46, 0.99, 12.58], [0.53, 8.01, 12.84], [-3.52, 5.49, 13.39], [-0.84, 4.73, 14.19], [-2.15, 2.22, 14.74], [-4.14, 3.66, 15.0], [0.43, 6.89, 15.39], [-2.74, 5.29, 16.29], [-0.56, 3.57, 16.75], [-1.13, 1.13, 17.2], [-3.28, 2.55, 17.38], [0.52, 5.78, 17.97], [-1.97, 6.05, 19.31], [-0.89, 2.37, 19.39], [-2.99, 3.85, 19.41], [1.48, 6.83, 20.28], [-0.49, 4.75, 21.1], [1.55, 6.22, 33.08], [-2.03, 2.56, 32.48], [4.05, 5.49, 31.49], [1.54, 6.28, 30.71], [-2.04, 2.57, 29.82], [4.03, 5.58, 28.87], [1.51, 6.37, 28.01], [-2.09, 2.74, 27.12], [4.02, 5.66, 26.28], [1.41, 6.7, 25.52], [-2.26, 3.21, 24.46], [3.85, 6.03, 23.72], [1.42, 6.7, 22.98], [-4.17, 10.47, 21.6], [-7.03, 3.99, 33.08], [-5.25, 5.9, 32.48], [-4.53, 3.26, 31.49], [-7.04, 4.05, 30.71], [-5.26, 5.91, 29.82], [-4.56, 3.35, 28.87], [-7.07, 4.14, 28.01], [-5.31, 6.08, 27.12], [-4.69, 3.73, 26.17], [-7.18, 4.49, 25.33], [-5.41, 6.37, 24.36], [-4.65, 3.79, 23.58], [-7.14, 4.49, 22.67], [-2.33, 2.92, 21.78], [0.48, 1.77, 33.08], [2.26, 3.67, 32.48], [-7.75, 6.6, 31.49], [0.47, 1.82, 30.71], [2.25, 3.68, 29.82], [-7.78, 6.69, 28.87], [0.44, 1.91, 28.01], [2.2, 3.86, 27.12], [-7.88, 7.02, 26.07], [0.33, 2.13, 25.34], [2.1, 4.07, 24.47], [-7.99, 7.13, 23.21], [0.12, 2.47, 22.85], [-5.45, 6.55, 21.7], [-2.74, 5.11, 33.08], [-0.96, 7.01, 32.48], [-0.24, 4.38, 31.49], [-2.75, 5.16, 30.71], [-0.97, 7.02, 29.82], [-0.27, 4.47, 28.87], [-2.78, 5.25, 28.01], [-1.02, 7.2, 27.12], [-0.29, 4.58, 26.3], [-2.84, 5.68, 25.38], [-1.14, 7.61, 24.35], [-0.38, 4.92, 23.7], [-2.86, 5.68, 22.67], [2.16, 4.29, 21.65], [-5.96, 8.45, 33.08], [-4.18, 10.35, 32.48], [-3.46, 7.72, 31.49], [-5.97, 8.5, 30.71], [-4.18, 10.36, 29.82], [-3.48, 7.81, 28.87], [-6.0, 8.59, 28.01], [-4.24, 10.54, 27.12], [-3.6, 8.17, 26.12], [-6.08, 8.81, 25.3], [-9.63, 5.22, 24.35], [-3.59, 8.21, 23.44], [-6.18, 9.07, 22.79], [-0.81, 7.38, 21.64]], "relaxed_positions_A": [[-5.32, 2.85, 7.96], [-1.02, 6.3, 7.24], [-2.64, 7.62, 8.44], [-9.9, 5.57, 8.62], [-7.17, 4.78, 9.1], [-0.55, 7.5, 10.39], [-3.84, 9.16, 9.93], [-3.23, 6.51, 10.89], [-5.43, 10.39, 11.39], [-2.4, 8.99, 11.99], [-1.46, 6.56, 12.58], [-4.83, 8.01, 12.84], [-8.89, 5.49, 13.39], [-6.21, 4.73, 14.19], [-2.15, 7.78, 14.74], [-4.14, 9.23, 15.0], [-4.99, 6.95, 15.72], [-8.01, 5.08, 16.24], [-5.31, 4.42, 17.06], [-1.35, 7.12, 17.08], [-3.24, 8.42, 17.87], [-4.67, 6.37, 19.19], [-7.26, 5.37, 19.99], [-0.75, 8.41, 19.18], [-4.89, 9.52, 19.32], [-3.13, 8.04, 20.83], [-4.84, 4.18, 21.01], [-5.32, 8.42, 7.96], [-6.39, 6.3, 7.24], [-8.0, 7.62, 8.44], [0.83, 5.57, 8.62], [3.55, 4.78, 9.1], [-5.91, 7.5, 10.39], [1.52, 3.59, 9.93], [-8.59, 6.51, 10.89], [-0.07, 4.82, 11.39], [2.97, 3.42, 11.99], [-6.82, 6.56, 12.58], [0.53, 2.44, 12.84], [1.84, 5.49, 13.39], [4.52, 4.73, 14.19], [-7.52, 7.78, 14.74], [1.22, 3.66, 15.0], [0.59, 1.24, 15.47], [2.6, 5.28, 16.13], [-5.71, 9.5, 16.84], [-6.61, 6.5, 17.62], [2.43, 2.72, 17.37], [-9.56, 6.08, 18.3], [3.3, 5.07, 18.87], [-6.81, 8.21, 20.21], [1.17, 3.81, 19.26], [1.51, 1.7, 20.74], [4.19, 5.96, 21.22], [0.04, 2.85, 7.96], [-1.02, 0.73, 7.24], [-2.64, 2.05, 8.44], [-4.54, 5.57, 8.62], [-1.81, 4.78, 9.1], [-0.55, 1.93, 10.39], [-3.84, 3.59, 9.93], [2.14, 6.51, 10.89], [-5.43, 4.82, 11.39], [-2.4, 3.42, 11.99], [-1.46, 0.99, 12.58], [0.53, 8.01, 12.84], [-3.52, 5.49, 13.39], [-0.84, 4.73, 14.19], [-2.15, 2.22, 14.74], [-4.14, 3.66, 15.0], [0.44, 6.9, 15.39], [-2.7, 5.26, 16.28], [-0.52, 3.54, 16.77], [-1.1, 1.1, 17.16], [-3.25, 2.51, 17.42], [0.53, 5.76, 17.96], [-1.96, 6.04, 19.34], [-0.93, 2.31, 19.39], [-3.02, 3.86, 19.4], [1.46, 6.77, 20.29], [-0.55, 4.69, 21.11], [1.56, 6.21, 33.09], [-2.02, 2.54, 32.5], [4.06, 5.48, 31.5], [1.55, 6.26, 30.72], [-2.02, 2.56, 29.84], [4.04, 5.57, 28.88], [1.52, 6.35, 28.02], [-2.08, 2.73, 27.13], [4.03, 5.65, 26.31], [1.39, 6.74, 25.54], [-2.26, 3.19, 24.45], [3.84, 6.02, 23.74], [1.41, 6.68, 22.98], [-4.17, 10.48, 21.61], [-7.02, 3.98, 33.09], [-5.23, 5.88, 32.5], [-4.52, 3.25, 31.5], [-7.03, 4.04, 30.72], [-5.24, 5.9, 29.84], [-4.54, 3.34, 28.88], [-7.06, 4.13, 28.02], [-5.29, 6.07, 27.13], [-4.67, 3.76, 26.14], [-7.18, 4.53, 25.38], [-5.4, 6.4, 24.36], [-4.66, 3.83, 23.57], [-7.16, 4.57, 22.67], [-2.36, 2.88, 21.79], [0.49, 1.75, 33.09], [2.28, 3.66, 32.5], [-7.74, 6.59, 31.5], [0.48, 1.81, 30.72], [2.27, 3.67, 29.84], [-7.76, 6.68, 28.88], [0.45, 1.9, 28.02], [2.22, 3.84, 27.13], [-7.91, 7.07, 26.03], [0.3, 2.13, 25.35], [2.1, 4.06, 24.47], [-8.01, 7.11, 23.28], [0.11, 2.43, 22.84], [-5.4, 6.6, 21.69], [-2.73, 5.09, 33.09], [-0.94, 7.0, 32.5], [-0.23, 4.36, 31.5], [-2.74, 5.15, 30.72], [-0.95, 7.01, 29.84], [-0.25, 4.46, 28.88], [-2.77, 5.24, 28.02], [-1.0, 7.18, 27.13], [-0.29, 4.59, 26.33], [-2.8, 5.68, 25.38], [-1.13, 7.66, 24.35], [-0.38, 4.92, 23.72], [-2.86, 5.71, 22.68], [2.12, 4.29, 21.71], [-5.95, 8.44, 33.09], [-4.16, 10.34, 32.5], [-3.45, 7.71, 31.5], [-5.96, 8.49, 30.72], [-4.17, 10.35, 29.84], [-3.47, 7.8, 28.88], [-5.99, 8.58, 28.02], [-4.22, 10.52, 27.13], [-3.59, 8.16, 26.13], [-6.07, 8.82, 25.33], [-9.65, 5.21, 24.37], [-3.53, 8.21, 23.48], [-6.17, 9.03, 22.8], [-0.8, 7.37, 21.67]], "largest_force_eV_per_A": 0.059}, "notes_on_the_results": {"warnings": ["The interface has rearranged, moving an atom of Pd in Pd₇Se₂ by 1.5 Å. The work includes that, and another search could end elsewhere."]}, "run_times": ["structure search with the learned potential PET-MAD and D3 (151 atoms): 610 s on 16 vCPUs (AMD EPYC).", "r²SCAN+rVV10 relaxation of a slab in our DFT code, 7 runs (70 to 151 atoms): 52 to 1,578 s each on 16 vCPUs (AMD EPYC, Intel Xeon).", "r²SCAN+rVV10 single point of a slab in our DFT code, 3 runs (151 atoms): 298 to 352 s each on 60 vCPUs (AMD EPYC).", "r²SCAN+rVV10 single point of a slab in our DFT code, 4 runs (70 to 81 atoms): 62 to 210 s each on 16 vCPUs (AMD EPYC, Intel Xeon)."]}